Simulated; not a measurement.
{"formula": "Y2Mo2Ge2C", "space_group": "C2/m", "property": "optical response and colour of a metal", "method": {"name": "r²SCAN", "program": "dft", "known_error": "In our tests on 21 metals, its reflectance near 633 nm missed the measured one by 4 percentage points in the median, but by 19 to 28 in copper, TiN and AuAl₂, and in an earlier test by 38 in VN."}, "notes": ["The spectrum is that of independent particles, without local fields or spin–orbit coupling. The free electrons' damping isn't calculated, but taken as 0.1 eV. The transitions between bands are smeared by 0.1 eV, and their lifetimes, which would smooth peaks and dips, are left out.", "A reflectance is a flat surface's at normal incidence, and the colour is that of its mirror reflection in daylight. They and ε are means over polarisations. The film is free-standing and has that mean ε, and the sunlight is AM1.5G. The sphere is far smaller than the wavelength, and a value for a range is a mean over photon energy.", "The lowest plasmon is taken as the first energy at which ε₁ rises through zero with an ε₂ under 2, or under 5 if that zero is sharp. The strongest peak of energy loss can lie far higher. Over 8 eV ε₁ often grazes zero, so the plasmon can be many eV wide, and another zero could have counted. Its energy hasn't been tested against measurement."], "values": {"unscreened_plasma_energy_of_free_electrons_eV": 2.73, "least_unscreened_plasma_energy_over_polarisations_eV": 2.4, "polarisation_of_plasmon_and_onset": "in the direction in which the crystal conducts best", "lowest_plasmon_eV": 17.29, "interband_onset_eV": null, "reflectance_percent": {"450 nm": 47, "550 nm": 49, "633 nm": 48, "650 nm": 47}, "permittivity_at_633_nm": {"ε1": 8.8, "ε2": 19}, "interband_ε2": {"0.5 eV": 35, "0.75 eV": 31, "1 eV": 24, "1.25 eV": 21, "1.5 eV": 21, "2 eV": 19, "3 eV": 14, "5 eV": 10}, "colour_CIELAB": {"L*": 76, "a*": -2, "b*": 2, "C*": 3}, "sunlight_absorbed_by_an_opaque_piece_percent": 49, "daylight_through_a_10_nm_film_percent": 23, "width_of_hyperbolic_range_eV": 0.0, "absorption_of_a_small_sphere_in_water_um2_per_um3": {"400 to 700 nm": 13, "700 to 1350 nm": 5.1}, "mean_interband_ε2_from_800_to_2500_nm": 26}, "structure": {"cell": {"a": 11.086, "b": 3.843, "c": 7.174, "beta": 124.09}, "sites": [["Y", "4i", 0.4289, 0, 0.7096], ["Mo", "4i", 0.2041, 0, 0.078], ["Ge", "4i", 0.1375, 0, 0.6604], ["C", "2a", 0, 0, 0]], "relaxed_in": "r²SCAN", "starting_structure": "a calculated one from the Alexandria database"}, "ground_state": {"method": "r²SCAN", "program": "dft", "energy_above_hull_meV_per_atom": 0, "magnetic_order": "none"}, "notes_on_the_results": {"notes": ["The free electrons' plasma energy is 2.73 eV (3.0 at 13° from c, 2.7 at 22° from a and 2.4 along b). The plasmon is given for light polarised in the direction in which the crystal conducts best. That polarisation's ε₁ first rises through zero at 0.86 eV, but with an ε₂ of 20 that is too damped to count as a plasmon. The lowest zero that is sharp, or has little loss, is the plasmon at 17.29 eV.", "For light polarised in the direction in which the crystal conducts best, the ε₂ of the transitions between bands is already over 1 at 0.3 eV, the lowest energy that is looked at, so no onset is given. A clear window, in which it stays under 1 just above the plasmon, is looked for only where the plasmon lies under 5 eV.", "At 633 nm, depending on the polarisation, the reflectance runs from 43 to 51%, a contrast of 8 points.", "The absorption of a small sphere of it in water has no strong, clear peak between 0.5 and 5 eV, but rises to 49 μm² per μm³ by 5 eV. The sphere's plasmon needs ε₁ near −3.5 and a small ε₂.", "From 0.35 eV to 1.21 eV, ε₁ is negative for one polarisation and positive for another, and that is the widest of several such stretches. But to count as hyperbolic it has to be larger in size than ε₂ in both, and no such range is 0.05 eV wide. Within that stretch it comes nearest at 0.45 eV, where ε is −20 + 49i at 15° from c and 12 + 30i along b."]}, "run_times": {"this_property": ["r²SCAN single point with independent-particle optics (7 atoms, 450 k-points, 100 bands, k·p interpolation between the k-points): 1.8 min on 4 vCPUs (AMD EPYC)."]}}